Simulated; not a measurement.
{"material": "amorphous SiO₂/largely crystalline HfO₂ with an oxide layer of Ta, at 3.6×10¹⁴ cations/cm²", "family": "thinner and thicker dipole layers between amorphous silica and largely crystalline hafnia", "design": {"dopant": "Ta", "codopant": null, "share": 50, "cations": 4}, "added_cations_1e14_per_cm2": {"Ta": 3.63}, "method": "Learned potentials made this structure. NEP89 quenched the two films, and PET-MAD relaxed them, and then, with every mass set to 25 u, melted the middle of the stack at 5000 K, held it at 3200 K for 4.5 ps, cooled it to 1400 K in 9 ps and then to 100 K, and relaxed it. r²SCAN at 500 eV (PAW, Γ point, dipole correction) then relaxed it for up to 12 steps, towards 0.12 eV/Å. Atoms tagged 0 stayed where the potentials put them, and those tagged 2 moved as one body. The undoped stacks' and crystalline oxides' values were calculated beforehand in the DFT code, with the same PAW files. A threshold shift is the vacuum step of a blank, which is the same stack with a layer of HfO₂, less this stack's. The blank's layer has as many cations as this one. What HSE06 adds to the blank is taken from a blank with eight. No cell was tested for whether bonds still join the silica to the hafnia.", "check_against_measurements": "At this dose the method failed its check. With La, Al and Y, mean shifts from the blank were 0.165 V off, where predicting no shift gives 0.166, though the three came out in the measured order. From the stack with no layer, which wasn't the check's zero, they were 0.05 V off. The measured values were interpolated or scaled from other doses, and the other elements and quantities are unchecked at this one. Measured with Ta alone, in other stacks: about +0.1 V from a cap of unknown dose (Sato et al., VLSI Symposium 2008).", "limits": "There is no silicon channel, gate metal or fixed charge, and the layer was put at the interface by hand. The potentials have no explicit long-range electrostatics. PET-MAD's energies favour large dipoles more than r²SCAN's do, so it probably exaggerates differences between layers. The slab's free faces can set its gap. The melt's height is fixed by an assumed volume for each oxide, which the added thickness mostly repeats.", "note": "This is one small glass. Its step scatters from glass to glass by 0.6 to 1.2 V, depending on the layer, so only the mean of many is a prediction. A state's shares are as the DFT code divides it among the atoms, and another division would give other shares.", "zero_of_the_shifts": "The blank only adds HfO₂ to HfO₂, which should shift nothing, yet its vacuum step lies 0.21 ± 0.05 V from that of the stack with no layer, for an unknown cause. So the zero of these shifts is unsure by about that much, and those from the blank were mostly more negative than the measured ones.", "threshold_shift_of_all_cells_V": {"mean": -0.264, "standard_error": 0.068, "cells": 128, "mean_from_the_stack_with_no_layer": -0.051}, "r2SCAN": {"vacuum_step_hafnia_less_silica_eV": -1.328, "slab_gap_eV": 3.597, "highest_filled_state_shares": {"O": 0.94, "Si": 0.0, "Hf": 0.06, "Ta": 0.0}, "lowest_empty_state_shares": {"O": 0.37, "Si": 0.0, "Hf": 0.1, "Ta": 0.54}, "threshold_shift_V": 0.078, "largest_force_left_eV_per_angstrom": 0.054, "dopants": {"Ta": {"effective_coordination_number": 4.64, "oxygen_bond_angstrom": 1.911, "share_of_its_oxygens_on_Si": 0.06, "share_of_its_oxygens_on_Hf": 0.88}}, "Si_O_Si_bridges": 45, "oxygens_on_one_Si": 6, "O_O_bonds": 0}, "structure_from_the_learned_potentials": {"cell_angstrom": [10.5, 10.5, 28.0], "elements": "O O Si O O O O O O Si Si Si Si O O Si O Si O O O Si Si O O Si O O Si O O O O Si O Si Si O O Si O O O O O O O O Si O O O Si O O O O Si Si Si Si O Si Si O O O O O Si O O Hf O O Hf O Hf Hf O O O Hf Hf O O Hf O Hf O Hf O O O Hf O Hf O O O O O Hf O O O O O O O O O O O O O O O O Hf O O Hf Hf O O O Hf O O Hf Hf O O O Hf O O Hf Hf O Hf Hf Hf O O Ta O Ta Ta O O O O O Ta O O", "tags": "11001001010010001110111011101010100111100110100101100101011000010011101021212121212121112222221211111221222211121111211111121122221122221221212211111111111111", "positions_angstrom": [[5.066, 1.309, 13.863], [4.487, 8.327, 9.832], [0.344, 5.976, 6.122], [9.718, 9.804, 5.31], [4.482, 2.11, 10.224], [4.152, 6.838, 7.809], [7.251, 0.693, 5.195], [9.725, 4.788, 10.885], [0.529, 8.757, 7.429], [6.867, 10.205, 11.304], [0.458, 9.596, 8.801], [3.5, 6.407, 6.382], [5.716, 5.338, 11.592], [6.832, 5.11, 6.672], [0.654, 3.058, 7.853], [5.507, 4.121, 6.54], [6.872, 10.308, 9.69], [9.545, 8.847, 11.185], [8.021, 5.729, 9.051], [6.113, 8.684, 7.814], [2.063, 2.508, 9.923], [5.304, 3.367, 9.61], [8.598, 5.89, 10.567], [4.323, 5.068, 5.925], [0.449, 9.244, 11.949], [1.939, 9.507, 11.305], [4.269, 8.839, 14.556], [5.189, 3.599, 8.048], [0.702, 2.11, 9.168], [5.562, 2.706, 5.668], [7.261, 5.76, 11.472], [8.28, 10.356, 7.398], [6.687, 1.18, 11.919], [6.818, 10.139, 8.081], [4.544, 0.043, 5.278], [3.08, 2.004, 11.082], [5.522, 1.205, 18.151], [5.65, 9.286, 11.885], [9.624, 9.37, 9.653], [5.759, 1.071, 5.832], [3.595, 9.379, 7.429], [4.953, 6.712, 12.022], [6.841, 3.094, 10.125], [9.48, 6.137, 7.051], [3.271, 2.883, 12.405], [8.721, 3.647, 7.402], [3.735, 7.748, 5.42], [1.73, 9.174, 9.726], [0.486, 8.895, 5.795], [10.114, 2.291, 10.381], [9.295, 7.268, 11.015], [1.92, 6.02, 6.599], [4.563, 8.34, 8.233], [8.448, 3.005, 12.283], [1.916, 9.595, 5.35], [4.91, 4.806, 10.296], [0.292, 7.362, 5.225], [4.542, 8.184, 11.435], [6.988, 2.737, 11.711], [8.717, 0.44, 5.926], [3.476, 9.358, 5.8], [0.119, 4.393, 5.643], [10.071, 3.192, 6.637], [9.896, 3.354, 11.63], [9.642, 1.796, 5.925], [0.574, 0.648, 8.425], [3.036, 8.502, 11.954], [2.563, 0.496, 11.476], [5.772, 0.53, 16.68], [8.234, 5.179, 7.539], [8.264, 9.572, 11.843], [5.866, 0.78, 7.428], [6.543, 5.851, 21.279], [9.165, 3.79, 15.098], [4.794, 6.965, 20.988], [4.804, 4.454, 18.582], [6.541, 4.478, 22.751], [2.646, 1.834, 17.081], [1.295, 3.188, 22.379], [4.718, 5.95, 17.185], [3.045, 4.479, 22.75], [6.609, 0.468, 19.122], [8.294, 8.438, 22.375], [0.586, 3.152, 14.859], [1.296, 9.693, 20.792], [2.968, 8.478, 19.313], [8.281, 6.357, 18.493], [3.309, 0.379, 15.618], [3.042, 5.851, 21.276], [3.043, 9.728, 22.751], [10.044, 0.605, 21.275], [10.044, 4.481, 22.752], [3.044, 2.038, 22.805], [6.544, 7.288, 22.804], [1.031, 8.879, 18.881], [1.295, 4.442, 20.795], [0.389, 6.973, 15.702], [10.106, 5.512, 19.088], [6.12, 3.331, 15.294], [2.954, 3.654, 18.046], [4.242, 5.235, 14.251], [8.292, 4.443, 20.796], [8.294, 3.187, 22.378], [9.561, 8.088, 18.98], [10.044, 2.039, 22.803], [3.043, 7.287, 22.801], [4.794, 1.716, 20.988], [10.044, 7.29, 22.803], [0.741, 2.302, 17.109], [6.522, 7.108, 15.233], [4.025, 8.419, 16.997], [8.292, 9.692, 20.791], [1.251, 7.181, 17.635], [0.653, 9.065, 15.755], [6.803, 8.101, 18.477], [2.724, 2.92, 15.288], [8.293, 6.967, 20.987], [0.875, 5.028, 16.234], [6.299, 5.796, 19.229], [10.17, 0.565, 16.637], [3.946, 1.052, 18.494], [5.831, 2.809, 18.072], [4.516, 6.786, 15.339], [6.543, 0.602, 21.278], [8.474, 1.712, 16.84], [3.227, 5.881, 19.183], [10.043, 9.731, 22.744], [1.295, 8.438, 22.375], [4.793, 9.689, 20.794], [1.295, 1.719, 20.988], [8.185, 9.579, 18.674], [1.401, 5.193, 18.215], [4.795, 4.44, 20.793], [6.544, 2.038, 22.804], [6.544, 9.729, 22.75], [4.794, 8.435, 22.377], [2.383, 7.305, 15.15], [8.293, 1.718, 20.987], [3.043, 0.602, 21.279], [4.358, 3.27, 14.066], [1.293, 6.968, 20.986], [4.606, 7.578, 18.746], [10.043, 5.853, 21.279], [4.795, 3.186, 22.377], [8.612, 9.57, 16.661], [9.434, 7.583, 14.272], [8.046, 8.175, 15.328], [7.85, 4.693, 17.452], [2.599, 9.145, 15.932], [7.755, 3.331, 16.207], [1.744, 10.279, 17.503], [10.038, 0.108, 18.893], [0.436, 3.406, 12.863], [7.029, 9.664, 14.542], [8.97, 6.966, 16.658], [5.336, 10.407, 14.942], [5.912, 3.852, 12.454], [0.115, 1.258, 14.859]]}, "structure_after_r2SCAN": {"cell_angstrom": [10.5, 10.5, 28.0], "elements": "O O Si O O O O O O Si Si Si Si O O Si O Si O O O Si Si O O Si O O Si O O O O Si O Si Si O O Si O O O O O O O O Si O O O Si O O O O Si Si Si Si O Si Si O O O O O Si O O Hf O O Hf O Hf Hf O O O Hf Hf O O Hf O Hf O Hf O O O Hf O Hf O O O O O Hf O O O O O O O O O O O O O O O O Hf O O Hf Hf O O O Hf O O Hf Hf O O O Hf O O Hf Hf O Hf Hf Hf O O Ta O Ta Ta O O O O O Ta O O", "tags": "11001001010010001110111011101010100111100110100101100101011000010011101021212121212121112222221211111221222211121111211111121122221122221221212211111111111111", "positions_angstrom": [[4.689, 1.032, 13.742], [4.478, 8.295, 9.827], [0.344, 5.976, 6.122], [9.718, 9.804, 5.31], [4.459, 2.017, 10.166], [4.152, 6.838, 7.809], [7.251, 0.693, 5.195], [9.67, 4.755, 10.928], [0.529, 8.757, 7.429], [6.815, 10.166, 11.312], [0.458, 9.596, 8.801], [3.5, 6.407, 6.382], [5.653, 5.249, 11.61], [6.832, 5.11, 6.672], [0.654, 3.058, 7.853], [5.507, 4.121, 6.54], [6.848, 10.304, 9.695], [9.504, 8.819, 11.169], [8.008, 5.701, 9.056], [6.113, 8.684, 7.814], [2.056, 2.48, 9.863], [5.271, 3.307, 9.601], [8.541, 5.853, 10.587], [4.323, 5.068, 5.925], [0.417, 9.192, 11.93], [1.91, 9.44, 11.282], [3.926, 8.558, 14.529], [5.189, 3.599, 8.048], [0.68, 2.103, 9.152], [5.562, 2.706, 5.668], [7.197, 5.688, 11.472], [8.28, 10.356, 7.398], [6.586, 1.122, 11.967], [6.818, 10.139, 8.081], [4.544, 0.043, 5.278], [3.048, 1.921, 10.999], [5.147, 0.907, 18.062], [5.616, 9.211, 11.878], [9.618, 9.344, 9.642], [5.759, 1.071, 5.832], [3.595, 9.379, 7.429], [4.893, 6.635, 12.026], [6.795, 3.023, 10.133], [9.48, 6.137, 7.051], [3.154, 2.832, 12.299], [8.721, 3.647, 7.402], [3.735, 7.748, 5.42], [1.717, 9.121, 9.705], [0.486, 8.895, 5.795], [10.094, 2.268, 10.361], [9.224, 7.244, 11.018], [1.92, 6.02, 6.599], [4.563, 8.34, 8.233], [8.377, 2.923, 12.251], [1.916, 9.595, 5.35], [4.853, 4.724, 10.308], [0.292, 7.362, 5.225], [4.508, 8.109, 11.423], [6.901, 2.674, 11.725], [8.717, 0.44, 5.926], [3.476, 9.358, 5.8], [0.119, 4.393, 5.643], [10.071, 3.192, 6.637], [9.818, 3.295, 11.618], [9.642, 1.796, 5.925], [0.574, 0.648, 8.425], [2.999, 8.431, 11.924], [2.524, 0.433, 11.422], [5.42, 0.254, 16.589], [8.234, 5.179, 7.539], [8.231, 9.559, 11.83], [5.866, 0.78, 7.428], [6.098, 5.487, 21.212], [8.819, 3.466, 15.065], [4.349, 6.6, 20.921], [4.392, 4.145, 18.52], [6.096, 4.114, 22.684], [2.288, 1.537, 17.012], [0.85, 2.823, 22.312], [4.297, 5.669, 17.134], [2.6, 4.114, 22.683], [6.192, 0.152, 19.056], [7.849, 8.073, 22.308], [0.264, 2.883, 14.851], [0.852, 9.328, 20.725], [2.528, 8.13, 19.276], [7.866, 6.064, 18.433], [2.956, 0.099, 15.551], [2.598, 5.487, 21.209], [2.598, 9.364, 22.684], [9.599, 0.24, 21.208], [9.599, 4.116, 22.685], [2.599, 1.673, 22.739], [6.099, 6.923, 22.737], [0.614, 8.542, 18.805], [0.85, 4.078, 20.728], [0.014, 6.675, 15.66], [9.671, 5.182, 19.024], [5.806, 2.99, 15.228], [2.566, 3.341, 17.976], [3.944, 4.998, 14.198], [7.847, 4.078, 20.729], [7.849, 2.823, 22.312], [9.134, 7.771, 18.931], [9.599, 1.675, 22.736], [2.598, 6.923, 22.734], [4.349, 1.352, 20.921], [9.599, 6.926, 22.736], [0.385, 2.002, 17.076], [6.154, 6.834, 15.192], [3.618, 8.151, 16.98], [7.847, 9.328, 20.724], [0.827, 6.825, 17.611], [0.268, 8.758, 15.77], [6.392, 7.796, 18.387], [2.424, 2.638, 15.233], [7.848, 6.603, 20.92], [0.511, 4.715, 16.174], [5.869, 5.484, 19.164], [9.803, 0.263, 16.586], [3.576, 0.742, 18.407], [5.445, 2.513, 18.0], [4.15, 6.528, 15.306], [6.098, 0.237, 21.211], [8.115, 1.41, 16.838], [2.799, 5.545, 19.124], [9.598, 9.366, 22.678], [0.85, 8.073, 22.308], [4.348, 9.325, 20.727], [0.85, 1.355, 20.921], [7.772, 9.272, 18.604], [0.979, 4.846, 18.173], [4.35, 4.076, 20.726], [6.1, 1.673, 22.737], [6.099, 9.364, 22.683], [4.349, 8.071, 22.31], [2.015, 7.035, 15.12], [7.848, 1.354, 20.92], [2.598, 0.238, 21.212], [4.068, 3.039, 14.034], [0.848, 6.603, 20.919], [4.18, 7.257, 18.709], [9.598, 5.488, 21.212], [4.35, 2.822, 22.31], [8.232, 9.281, 16.601], [9.079, 7.289, 14.219], [7.684, 7.889, 15.268], [7.451, 4.409, 17.377], [2.239, 8.875, 15.891], [7.413, 3.017, 16.174], [1.381, 9.979, 17.466], [9.632, -0.22, 18.832], [0.315, 3.282, 12.888], [6.685, 9.392, 14.483], [8.596, 6.683, 16.607], [4.987, 10.148, 14.842], [5.836, 3.772, 12.469], [-0.211, 0.978, 14.826]]}, "run_times": ["melt and quench of 2 cells with the learned potential PET-MAD, 64 runs (158 atoms): 1,997 to 5,531 s each on 4 vCPUs (AMD EPYC, Intel Xeon).", "r²SCAN relaxation, 128 runs (158 atoms): 118 to 1,079 s each on 16 vCPUs (AMD EPYC, Intel Xeon).", "HSE06 single point, 4 runs (158 atoms): 459 to 984 s each on 16 vCPUs (AMD EPYC, Intel Xeon)."]}